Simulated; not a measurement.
{"formula": "C14H14MnN4O4", "space_group": "Iba2", "property": "band gap", "method": {"name": "HSE06, without phonons or spin–orbit coupling", "program": "dft", "known_error": "In our tests on eight chalcogenides of divalent manganese, HSE06 missed the measured gap by 0.3 eV on average, and was about 1 eV too narrow in the one oxide."}, "notes": ["HSE06's band edges were sought on its k-mesh, at points where the ground state's bands lie at or near their edges, and where its own levels pointed to a narrower gap. So a place that symmetry doesn't fix is usually taken from those bands, and is only rough.", "Excitations within a partly filled d shell can absorb light far below this gap.", "Coordinates of k are in the reciprocal axes of the conventional cell.", "The remaining notes are on the crystal's structure and ground state.", "r²SCAN+rVV10 can choose the wrong magnetic order, or give one to a crystal that really has none."], "structure": {"cell": {"a": 11.897, "b": 17.452, "c": 6.619}, "sites": [["Mn", "4a", 0, 0, -0.0039], ["C", "8c", 0.0407, 0.2778, 0.0338], ["C", "8c", 0.0566, 0.356, 0.032], ["C", "8c", 0.0961, 0.1465, 0.1162], ["C", "8c", 0.1214, 0.2285, 0.1164], ["C", "8c", 0.1543, 0.3883, 0.1158], ["C", "8c", 0.2206, 0.2601, 0.1937], ["C", "8c", 0.2371, 0.3386, 0.1936], ["O", "8c", 0.0199, 0.1196, 0.0045], ["O", "8c", 0.119, 0.0244, 0.2509], ["N", "8c", 0.1552, 0.0991, 0.2339], ["N", "8c", 0.1675, 0.4663, 0.1271], ["H", "8c", 0.0357, 0.2534, 0.4726], ["H", "8c", -0.0073, 0.3932, 0.9683], ["H", "8c", 0.1294, 0.503, 0.5173], ["H", "8c", 0.1974, 0.1194, 0.3558], ["H", "8c", 0.1848, 0.1375, 0.7507], ["H", "8c", 0.2127, 0.2765, 0.7501], ["H", "8c", 0.2461, 0.4853, 0.1645]], "relaxed_in": "r²SCAN+rVV10", "starting_structure": "a measured one from the Crystallography Open Database"}, "values": {"band_gap_eV": 3.57, "gap_type": "direct", "valence_top_at": "near k = (0, 0, 0.5)", "conduction_bottom_at": "near k = (0, 0, 0.5)", "least_direct_gap_eV": 3.57}, "ground_state": {"method": "r²SCAN+rVV10", "program": "dft", "energy_above_hull_meV_per_atom": 244, "band_gap_eV": 2.06, "magnetic_order": "antiferromagnetic"}, "notes_on_the_results": {"notes": ["The valence bands are as high at the zone-boundary point k = (0.5, 0, 0.5), to within 0.01 eV.", "The remaining notes are on the crystal's structure and ground state.", "Its volume ends 6% smaller than in the measured structure from which it began. The calculation leaves out thermal and zero-point expansion."]}, "run_times": {"this_property": ["HSE06 single point with band energies (74 atoms, 16 k-points, bands at 3 k-points, spin-polarised): 2.9 min on 32 vCPUs (AMD EPYC)."]}}